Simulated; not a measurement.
{"formula": "PbZnCl4", "space_group": "I4_1/amd", "property": "refractive index and optical absorption", "method": {"name": "r²SCAN+rVV10 by independent particles, moved to HSE06's gap, without excitons, local fields, phonons or spin–orbit coupling", "program": "dft", "known_error": "In our tests on 54 crystals with direct gaps over 1.2 eV, it missed the refractive index measured below the gap by 3% on average, while Abbe numbers were about a quarter too high, and absorption near the edge was often only half the measured."}, "notes": ["If p, d or f levels of Pb form a band edge, spin–orbit coupling mixes them, which can shrink the spread between polarisations.", "The onsets share the error of HSE06's gap. In our tests on ten halides of Tl or Pb, HSE06 without spin–orbit coupling missed the measured gap by 0.3 eV on average, either way.", "In our tests on five halides of Tl or Pb, HSE06's gap with the coupling was 0.4 to 1.0 eV narrower than the measured one.", "Coordinates of k are in the reciprocal axes of the conventional cell.", "The remaining notes are on the crystal's structure and ground state.", "Without spin–orbit coupling, the gap in r²SCAN+rVV10 of a halide of Tl or Pb is typically about 10% too narrow.", "With spin–orbit coupling a gap in r²SCAN+rVV10 is usually too narrow, so it needn't be nearer the real one than the gap without."], "caution": "Some of these results are doubtful; see the notes after them.", "values": {"refractive_index_at_long_wavelengths": 1.91, "electronic_permittivity": 3.63, "refractive_index_at_589_nm": 1.96, "refractive_index_at_589_nm_by_polarisation": {"across c": 1.96, "along c": 1.97}, "birefringence_at_long_wavelengths": 0.015, "birefringence_at_589_nm": 0.011, "abbe_number": 24, "onset_of_direct_absorption_at_1_per_μm_eV": 5.1, "onset_above_band_gap_eV": 0.08, "onset_of_direct_absorption_at_10_per_μm_eV": 5.18, "direct_absorption_at_589_nm_per_μm": 0, "efficiency_of_an_ideal_solar_cell_0.5_μm_thick_by_direct_absorption_percent": 0.0}, "structure": {"origin_choice": 2, "cell": {"a": 9.17, "c": 8.068}, "sites": [["Pb", "4a", 0, 0.75, 0.125], ["Zn", "4b", 0, 0.25, 0.375], ["Cl", "16h", 0, 0.0644, 0.1917]], "relaxed_in": "r²SCAN+rVV10", "starting_structure": "a calculated one from the Alexandria database"}, "ground_state": {"method": "r²SCAN+rVV10", "program": "dft", "energy_above_hull_meV_per_atom": 41, "magnetic_order": "none"}, "notes_on_the_results": {"notes": ["Every transition is moved up by 0.64 eV, which makes the least direct gap 5.10 eV, as in HSE06. The band gap in HSE06 is 5.02 eV, and without phonons nothing is absorbed between the two.", "The transition across r²SCAN+rVV10's least direct gap, at a point near k = (0.44, 0.44, 0.01), is allowed: its Kane energy 2|p|²/m is 2.90 eV, as a mean over polarisations (4.4 across c and 0.00 along c).", "Some polarisation reaches 1 per μm at 5.10 eV, and at 5.21 eV all of them do, a spread of 0.11 eV. By axis, it is first reached at 5.10 eV across c and 5.21 eV along c.", "Up to 12 eV, the mean ε₂, smoothed by 0.1 eV, has peaks of 6.4 at 5.8 eV and 6.4 at 6.2 eV.", "Spin–orbit coupling, which is left out, narrows the least direct gap by 0.74 eV, and may move the onsets by as much."]}, "run_times": {"this_property": ["HSE06 single point with band energies (12 atoms, 3×3×3 k-mesh, bands at 7 k-points): 21 s on 16 vCPUs (Intel Xeon).", "r²SCAN+rVV10 single point with independent-particle optics (12 atoms, 45 k-points, 115 bands, k·p interpolation between the k-points): 25 s on 4 vCPUs (AMD EPYC).", "r²SCAN+rVV10 single point with independent-particle optics (12 atoms, 45 k-points, 1 k-point for the optics, 30 empty bands): 12 s on 4 vCPUs (AMD EPYC).", "Together these used 8.1 vCPU-minutes."]}}